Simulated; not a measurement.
{"formula": "MgO2", "space_group": "Pa-3", "property": "point defect", "of": {"defect": "interstitial H"}, "method": {"name": "r²SCAN supercell at one k-point, searched from several starting structures in PBEsol, corrected for its size, and set against HSE06's band edges", "program": "VASP 6.6.1, with our DFT code for the band edges and the permittivity, and pydefect 0.10.1 for the correction", "known_error": "Hydrogen's levels were 0.07 eV from measured ones on average in eight semiconductors, though in wide gaps it came out deep where a shallow state is also seen, and localised holes were up to 0.8 eV too deep; formation energies were 0.5 eV off for Schottky and Frenkel pairs, nearly all in halides, and a like calculation of neutral oxygen vacancies was 0.8 eV off."}, "notes": ["Charges from +1 to −1 were calculated, in a supercell of 96 atoms whose images lie 9.7 Å apart. There, at one mean-value k-point, away from Γ, VASP relaxed nine defect structures with PBEsol, and then, with r²SCAN, the best at each charge that the defect held. A relaxation stops, often at its first step in the second functional, once it is predicted to gain under 4 meV more in the first or 8 meV in the second, and that gain is counted. One that runs out of steps may have up to 50 meV left. The size correction (after Kumagai and Oba) uses a static permittivity of 6.3.", "The remaining notes are on the crystal's structure and ground state.", "The gap in r²SCAN is typically 20 to 30% too narrow, by our tests."], "caution": "Some of these results are doubtful; see the notes after them.", "values": {"host_band_gap_eV": 6.36, "stable_charges": [0, -1], "further_charges_may_be_stable": true, "transition_levels": [{"charges": "0/-1", "above_valence_band_eV": 2.43, "below_conduction_band_eV": 3.93, "kind": "hole localised at the defect"}], "formation_energy_with_fermi_level_at_valence_band_top_eV": {"0": 0.75, "-1": 3.18}, "formation_energy_with_fermi_level_in_mid_gap_eV": 0.0, "growth_for_these_energies": {"chemical_potentials_from_elements_at_0_K_eV": {"H": -1.7}, "in_equilibrium_with": ["the phases into which the crystal would decompose, in its place", "solid MgO from the Materials Project", "solid Mg(OH)₂ from the Materials Project"]}, "unpaired_electrons": {"0": 1, "-1": 0}, "capture_of_a_carrier": {"charge_before": 0, "captures": "electron", "zero_phonon_line_eV": 3.93, "relaxation_energy_eV": 1.09, "mean_phonon_energy_meV": 76, "huang_rhys_factor": 14.3, "classical_barrier_to_nonradiative_capture_eV": 1.86, "emission_peak_if_radiative_eV": 2.84, "emission_width_at_300_K_eV": 0.71}}, "structure": {"cell": {"a": 4.834}, "sites": [["Mg", "4a", 0, 0, 0], ["O", "8c", 0.4112, 0.4112, 0.4112]], "relaxed_in": "r²SCAN", "starting_structure": "a calculated one from the Materials Project"}, "ground_state": {"method": "r²SCAN", "program": "our DFT code", "energy_above_hull_meV_per_atom": 121, "magnetic_order": "none"}, "notes_on_the_results": {"notes": ["Aligned by the mean electrostatic potential, HSE06's valence-band top lies 0.95 eV below r²SCAN's, and its conduction-band bottom 0.75 eV above r²SCAN's, whose gap is 4.66 eV with the supercell's settings. Unless it is said below, a deep level stays put while those edges move, so its depth changes by that edge's shift.", "At the level (0/−1) the hole is localised on and around one O (one with 1 H and 3 Mg neighbours). Its energy is taken from the orbital that it empties, in the distorted cell with that orbital filled, since r²SCAN would spread it out, and moves with the valence-band top from r²SCAN to HSE06. It isn't known whether the defect can turn positive, since no starting structure put a second hole into the first one's distortion.", "At a charge of −1, it has 2 O at 1.17 Å. At a charge of 0 the defect has the localised hole. 44% of its orbital is on one O, with 42% on another O nearby. The first O's bond to H, of 1.18 Å, shortens by 0.05 Å, and its 3 bonds to Mg, of 1.94 Å, lengthen by 0.08 Å.", "By these energies the crystal can't form from O₂ at 1000 K and 1 bar (−1.10 eV for O), so, of the growths that its competing phases allow, the one that needs the least of that gas is taken, whether or not it is the best. These energies put the crystal 112 meV per atom above its competing phases of other formulas, so it is taken as level with them, which narrows the chemical potentials' range or fixes them. At a charge of +1 a hole lay in or near the valence band, so that state isn't a plain proton.", "At a charge of 0 the defect can capture an electron from the conduction-band bottom, which frees 3.93 eV. The atoms then move, by 1.3 amu^½ Å in mass-weighted distance, and give 1.09 eV to phonons, so the emission peaks at 2.84 eV. Of that relaxation, 0.39 eV is the correction for the cell's size, mostly for the ions' polarisation beyond it. The motion and its forces are only those within the cell. By the forces that set off that motion, the phonons' mean energy is 76 meV, and so the Huang–Rhys factor is 14. That makes the band 0.68 eV wide at half its height in the cold, and 0.71 eV at 300 K. The two states' parabolas cross 1.9 eV up, which is the classical barrier to capture without light. Any error in HSE06's gap passes into these energies. Stiff modes rule the phonons' mean energy, so the Huang–Rhys factor is a lower bound. The electron is taken from its band's edge, though by this method it first traps itself in this crystal, by 3.11 eV, which would lower the zero-phonon line by as much. In our tests in GaN, this method's emission peaks were 0.15 to 0.9 eV too low.", "These further numbers aren't settled. A state at a charge of +1 isn't counted, since this method can't put a further, loosely held hole on the same footing as the trapped first one. If it is counted, then by r²SCAN's own states, at +1, 0 and −1, without the trapped one, (+1/0) lies 0.40 eV above the valence-band top. From H₂ gas at 1000 K and 1 bar, the state at a charge of +1 in which this method can't put a further, loosely held hole on the same footing as the trapped first one costs −0.03 eV with the Fermi level at the valence-band top.", "By this method a hole also traps itself in the perfect crystal, by 1.03 eV, so no more than the rest of its depth binds it to the defect.", "Steam and hydrogen's other gaseous compounds are counted only as solids at 0 K, so in a crystal that hydrogen reduces easily the true formation energy is higher. With the Fermi level less than 3.18 eV below the conduction-band bottom its energy is below zero, so it would form until it had pushed the Fermi level back. No growth is in equilibrium with so unstable a crystal. Its own atoms' chemical potentials are on average 0.11 eV higher than those that are used, and one element's may be several times that, which would shift the formation energies, but not the levels.", "Only the nearest neighbours are listed, so longer bonds may be left out. HSE06 often makes so wide a gap too narrow, by a few tenths of an eV or, in the widest, by over 2 eV, so levels may lie further from one edge or both than is given, and one just inside the true gap may be missed. The edges' error also passes into the formation energies of charged states, and of those with a shallow or localised carrier."]}, "run_times": {"this_property": ["Our DFT code, r²SCAN single point (12 atoms, 5×5×5 k-mesh): 5 s on 4 vCPUs (AMD EPYC).", "Our DFT code, HSE06 single point with band energies (12 atoms, 54 k-points, bands at 2 k-points): 20 s on 16 vCPUs (AMD EPYC).", "Our DFT code, r²SCAN single point with band energies (12 atoms, 250 k-points, bands at 4 k-points): 7 s on 4 vCPUs (AMD EPYC).", "Our DFT code, r²SCAN DFPT Γ-point phonons, permittivity and Born charges with their ground state (12 atoms, 5×5×5 k-mesh, further k-points of its own for the field's response): 13 s on 16 vCPUs (AMD EPYC).", "pydefect, finite-size charge corrections, 23 runs: 1 to 4 s each on 4 vCPUs (AMD EPYC), summing to 50 s.", "Its runs, timed or not, include those on the perfect crystal, and any on an element, but not those behind its hull of competing phases."]}}